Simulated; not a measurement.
{"formula": "CoAsS", "space_group": "Pmn2_1", "property": "point defect", "of": {"defect": "interstitial H"}, "method": {"name": "r²SCAN supercell at one k-point, searched from several starting structures in PBEsol, corrected for its size, and set against HSE06's band edges", "program": "VASP 6.6.1, with our DFT code for the band edges and the permittivity, and pydefect 0.10.1 for the correction", "known_error": "Hydrogen's levels were 0.07 eV from measured ones on average in eight semiconductors; formation energies were 0.5 eV off for Schottky and Frenkel pairs, nearly all in halides, and a like calculation of neutral oxygen vacancies was 0.8 eV off; those tests had no host whose gap r²SCAN closes."}, "notes": ["This method can miss carriers that trap themselves on low-spin Co in its oxides, so it may miss one on Co here, and a shallow level may in truth be deep.", "H₂ is taken as no richer than at 1000 K and 1 bar, and all else is at 0 K. Steam and hydrogen's other gaseous compounds are counted only as solids at 0 K, so in a crystal that hydrogen reduces easily the true formation energy is higher.", "Only its likeliest places were calculated, so a lower one may have been missed. Only the nearest neighbours are listed, so longer bonds may be left out. HSE06 may make the gap of a non-magnetic compound of Co far too wide, as it does pyrite's by over 1 eV, so levels may lie nearer one edge or both than is given. The edges' error also passes into the formation energies of charged states, and of those with a shallow or localised carrier."], "caution": "Some of these results are doubtful; see the notes after them.", "structure": {"cell": {"a": 3.467, "b": 4.585, "c": 5.546}, "sites": [["Co", "2a", 0, 0.2388, 0], ["As", "2a", 0, 0.4585, 0.3758], ["S", "2a", 0, 0.0512, 0.6258]], "relaxed_in": "r²SCAN", "starting_structure": "a measured one from the Crystallography Open Database"}, "values": {"host_band_gap_eV": 0.82, "stable_charges": [1, 0], "transition_levels": [{"charges": "+1/0", "above_valence_band_eV": 0.8, "below_conduction_band_eV": 0.02, "kind": "shallow donor"}], "formation_energy_with_fermi_level_at_valence_band_top_eV": {"+1": 1.6, "0": 2.4}, "formation_energy_with_fermi_level_in_mid_gap_eV": 2.01, "growth_for_these_energies": {"favours_the_defect": "most", "chemical_potentials_from_elements_at_0_K_eV": {"H": -0.71}, "in_equilibrium_with": ["H₂ gas at 1000 K and 1 bar"]}}, "ground_state": {"method": "r²SCAN", "program": "our DFT code", "energy_above_hull_meV_per_atom": 0, "magnetic_order": "none"}, "notes_on_the_results": {"notes": ["Charges from +1 to −1 were calculated, in a supercell of 60 atoms whose images lie 10.0 Å apart. There, at one mean-value k-point, away from Γ, VASP relaxed eleven defect structures with PBEsol, and then, with r²SCAN, the best at each charge that the defect held. A relaxation stops, often at its first step in the second functional, once it is predicted to gain under 4 meV more in the first or 8 meV in the second, and that gain is counted. One that runs out of steps may have up to 50 meV left. The size correction (after Kumagai and Oba) uses a static permittivity of 20 to 23 by axis. That permittivity may not be converged.", "Aligned by the mean electrostatic potential, HSE06's valence-band top lies 0.28 eV below r²SCAN's, and its conduction-band bottom 0.50 eV above r²SCAN's, whose gap is 0.05 eV with the supercell's settings. Since its bands meet or nearly do, r²SCAN's edges needn't be the same states as HSE06's, so whatever rests on them is rough. Unless it is said below, a deep level stays put while those edges move, so its depth changes by that edge's shift.", "The level (+1/0) is shallow: no deeper state of its electron was found by a search that began in PBEsol, and a hydrogen-like model with a calculated band mass of 0.84 free-electron masses binds it by roughly 0.023 eV.", "At a charge of +1, it has 1 Co at 1.48 Å.", "The remaining notes are on the crystal's structure and ground state.", "The crystal's relaxation began in space group P2_1 with 6 atoms in the primitive cell, and ended within 0.03 Å of the higher symmetry of space group Pmn2_1.", "In r²SCAN, a gap as narrow as this crystal's is often half the real one, or less."]}, "run_times": {"this_property": ["Our DFT code, r²SCAN single point (6 atoms, 96 k-points): 7 s on 4 vCPUs (AMD EPYC).", "Our DFT code, HSE06 single point with band energies (6 atoms, 192 k-points, bands at 5 k-points): 79 s on 16 vCPUs (AMD EPYC).", "Our DFT code, HSE06 single point (6 atoms, 192 k-points): 46 s on 16 vCPUs (AMD EPYC).", "Our DFT code, r²SCAN single point with band energies (6 atoms, 250 k-points, bands at 4 k-points): 9 s on 4 vCPUs (AMD EPYC).", "Our DFT code, r²SCAN DFPT Γ-point phonons, permittivity and Born charges with their ground state (6 atoms, 240 k-points, further k-points of its own for the field's response): 31 s on 16 vCPUs (AMD EPYC).", "pydefect, finite-size charge corrections, 11 runs: 2 to 3 s each on 4 vCPUs (AMD EPYC), summing to 23 s.", "Its runs, timed or not, include those on the perfect crystal, and any on an element, but not those behind its hull of competing phases."]}}